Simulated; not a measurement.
{"formula": "MgAlF5·2H2O", "space_group": "Imma", "property": "electric field gradients and quadrupole couplings", "method": {"name": "r²SCAN", "program": "dft", "known_error": "In our tests on 74 crystals, 83 quadrupole couplings of various elements lay typically 10% from the measured ones, and within 25% four times in five, though small ones can be far off."}, "notes": ["The gradients are for atoms at rest. Vzz is the tensor's principal value of largest size. A coupling is the size of eQVzz/h, for the isotope's tabulated quadrupole moment Q (Stone, IAEA, INDC(NDS)-0833, 2021). A site's number counts its element's sites in the structure's order.", "Our tests had no ²H. Where water or a CH₃, NH₃ or NH₄ group turns, a measured coupling is an average, and can be far smaller.", "The remaining notes are on the crystal's structure and ground state.", "The gap in r²SCAN is typically 20 to 30% too narrow, by our tests."], "structure": {"cell": {"a": 7.101, "b": 10.251, "c": 6.545}, "sites": [["Mg", "4a", 0, 0, 0], ["Al", "4c", 0.25, 0.25, 0.25], ["O", "8h", 0, 0.0722, 0.7062], ["H", "16j", 0.1081, 0.0927, 0.6216], ["F", "4e", 0, 0.25, 0.324], ["F", "16j", 0.2044, 0.1259, 0.0625]], "relaxed_in": "r²SCAN", "starting_structure": "a measured one from the Crystallography Open Database"}, "values": {"sites": {"Mg": {"Vzz_1e21_V_per_m2": -0.37, "asymmetry": 0.52, "isotope": "25Mg", "quadrupole_coupling_size_MHz": 1.76, "highest_NQR_line_MHz": 0.505}, "Al": {"Vzz_1e21_V_per_m2": 1.38, "asymmetry": 0.08, "Vzz_axis": "towards a neighbouring F", "isotope": "27Al", "quadrupole_coupling_size_MHz": 4.88, "highest_NQR_line_MHz": 1.46}, "O": {"Vzz_1e21_V_per_m2": -15.9, "asymmetry": 0.65, "isotope": "17O", "quadrupole_coupling_size_MHz": 9.82, "highest_NQR_line_MHz": 2.75}, "H": {"Vzz_1e21_V_per_m2": 3.84, "asymmetry": 0.15, "isotope": "2H", "quadrupole_coupling_size_MHz": 0.265, "highest_NQR_line_MHz": 0.209}, "F1": {"Vzz_1e21_V_per_m2": 10.8, "asymmetry": 0.16}, "F2": {"Vzz_1e21_V_per_m2": 7.27, "asymmetry": 0.66}}}, "ground_state": {"method": "r²SCAN", "program": "dft", "energy_above_hull_meV_per_atom": 0, "magnetic_order": "none"}, "notes_on_the_results": {"notes": ["Among the atoms of Al, Vzz lies along 2 different directions.", "By Löwdin's projections, Al's p orbital along the axis of Vzz holds 0.36 electrons, and the two across it 0.37 each on average. These counts move charge from anions to cations, so they compare only between sites with like neighbours, and to about 0.03 electron. In our tests an imbalance of under 0.2 electron followed the gradient poorly."]}, "run_times": {"this_property": ["r²SCAN single point with electric field gradients (26 atoms, 192 k-points): 6 s on 16 vCPUs (AMD EPYC).", "r²SCAN single point (26 atoms, 192 k-points): 7 s on 16 vCPUs (AMD EPYC).", "Together these used 3.5 vCPU-minutes."]}}